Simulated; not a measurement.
{"formula": "Ti2Fe3Si", "space_group": "P6_3/mmc", "property": "magnetocrystalline anisotropy and orbital moments", "method": {"name": "r²SCAN with spin–orbit coupling, in the projected form, by second variation, summed by tetrahedra, without the spins' canting", "program": "dft", "known_error": "On 20 ferromagnetic metals in our tests, given their measured structures and orders, it had the measured easy direction for 16 and the anisotropy constant within a factor of two for 10, but another order can reverse its sign. r²SCAN has no unique form for spins that can tilt. On 60 random magnets with small cells, in the DFT code but with smearing, older PAW data and coarser k-meshes, the spin–orbit part in its multicollinear form, which we trust less, differed from the projected form's by a median of 21%, and had the other sign for 6."}, "notes": ["The anisotropy is for 0 K, and includes the dipolar energy. We haven't tested the orbital moments against measurements.", "The remaining notes are on the crystal's structure and ground state.", "r²SCAN can give a metal moments that are too large, or that the real one lacks, and can choose the wrong order."], "structure": {"cell": {"a": 4.785, "c": 7.809}, "sites": [["Ti", "4f", "1/3", "2/3", 0.0626], ["Fe", "6h", 0.8298, 0.6596, 0.25], ["Si", "2a", 0, 0, 0]], "relaxed_in": "r²SCAN", "starting_structure": "a calculated one from the Alexandria database"}, "values": {"anisotropy_constant_MJ_per_m3": -0.19, "anisotropy_energy_meV_per_magnetic_atom": -0.03, "easy_plane_at_right_angles_to": "c", "direction_is_clear_of_the_k_point_error": true, "field_that_turns_it_out_of_the_plane_T": 0.76, "spin_magnetisation_T": 0.61, "orbital_moments_μB": {"spins along c": {"Ti": -0.014, "Fe": 0.042, "Si": 0.0}, "spins along a": {"Ti": -0.022, "Fe": 0.044, "Si": -0.002}}}, "ground_state": {"method": "r²SCAN", "program": "dft", "energy_above_hull_meV_per_atom": 0, "magnetic_order": "ferrimagnetic"}, "notes_on_the_results": {"notes": ["Spin–orbit coupling is added to the collinear state by second variation. In r²SCAN the spin moments within atomic spheres are Ti −0.83, Fe 2.15 μB. The magnetic atoms are taken to be those of Fe.", "The spins lie in the plane at right angles to c. Along c they cost 0.0300 meV per magnetic atom more, so K = −0.186 MJ/m³, to within about 0.014 from the k-points and how they are summed.", "In meV per magnetic atom, the energy along a less that along c is made of +0.018 from spin–orbit coupling in second variation with smearing, +0.002 from removing the smearing and −0.050 from the dipolar fields between the atoms (without a sample's shape). Half the change in each element's spin–orbit energy is Ti −0.016, Fe +0.033, Si +0.000. That splits what two elements cause together equally between them, and would add up to the first part if second order were exact.", "Orbital moments are means over a site's atoms, projected on orthogonalised (Löwdin) atomic orbitals, in second variation, and positive where parallel to the atom's spin.", "As a magnet it has no easy axis, and so no magnetic hardness.", "The dipolar part is summed over the spin density of the run without spin–orbit coupling. It leaves out each atom's field on itself, taking an atom to be all the points that lie nearest to it. With touching spheres as the atoms, it would be −0.048 meV per magnetic atom, in place of −0.050.", "In its projected form, r²SCAN sees the spin density only along the direction that is being tested, so a tilt of the spins away from that direction has no exchange field. Symmetry lets the spins cant when they lie along some of these directions. The projected form leaves out the energy of that canting, which can exceed the whole anisotropy, and reverse its sign.", "The finest k-mesh has 2,560 points. The directions' energies are summed on it by tetrahedra, which have no smearing but converge more slowly with the k-mesh. The density, the spin and orbital moments and the elements' shares have a Gaussian smearing of 0.1 eV. The PAW data and the cutoff, of 561 eV, are the defaults of the DFT code."]}, "run_times": {"this_property": ["r²SCAN single point (12 atoms, 320 k-points, spin-polarised): 41 s on 4 vCPUs (Intel Xeon).", "NumPy and SciPy, dipolar sum over the spin density: 10 s on 4 vCPUs (Intel Xeon).", "r²SCAN single point with force-theorem magnetic anisotropy, continued from the converged state (12 atoms, 320 k-points, 2,560-point k-mesh for the non-self-consistent bands, spin-polarised): 6.1 min on 4 vCPUs (Intel Xeon).", "Together these used 28 vCPU-minutes."]}}